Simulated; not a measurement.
{"formula": "PtCuAl", "space_group": "C2/m", "property": "electric field gradients and quadrupole couplings", "method": {"name": "r²SCAN", "program": "dft", "known_error": "These runs use's own PAW data, which differ from the ground state's."}, "notes": ["The gradients are for atoms at rest. Vzz is the tensor's principal value of largest size. A coupling is the size of eQVzz/h, for the isotope's tabulated quadrupole moment Q (Stone, IAEA, INDC(NDS)-0833, 2021). A site's number counts its element's sites in the structure's order.", "Spin–orbit coupling is left out, which can move the gradients at and beside Pt. In our tests it moved some heavy elements' by next to nothing, and Bi's in Bi₂Se₃ by over half.", "We haven't compared a gradient at Pt with measurement, so the known error doesn't cover it."], "caution": "Some of these results are doubtful; see the notes after them.", "structure": {"cell": {"a": 8.147, "b": 3.907, "c": 5.261, "beta": 103.59}, "sites": [["Pt", "4i", 0.33, 0, 0.2002], ["Cu", "2a", 0, 0, 0], ["Cu", "2c", 0, 0, 0.5], ["Al", "4i", 0.342, 0, 0.6932]], "relaxed_in": "r²SCAN", "starting_structure": "a calculated one from the Alexandria database"}, "values": {"sites": {"Pt": {"Vzz_1e21_V_per_m2": 5.4, "asymmetry": 0.09, "Vzz_axis": "at 62° to its shortest bond (to Al)"}, "Cu1": {"Vzz_1e21_V_per_m2": -3.21, "asymmetry": 0.16, "isotope": "63Cu", "quadrupole_coupling_size_MHz": 17.1, "highest_NQR_line_MHz": 8.57}, "Cu2": {"Vzz_1e21_V_per_m2": 4.24, "asymmetry": 0.35, "isotope": "63Cu", "quadrupole_coupling_size_MHz": 22.6, "highest_NQR_line_MHz": 11.5}, "Al": {"Vzz_1e21_V_per_m2": 0.81, "asymmetry": 0.7, "isotope": "27Al", "quadrupole_coupling_size_MHz": 2.87, "highest_NQR_line_MHz": 0.798}}}, "ground_state": {"method": "r²SCAN", "program": "dft", "energy_above_hull_meV_per_atom": 56, "magnetic_order": "none"}, "notes_on_the_results": {"notes": ["By Löwdin's projections in the DFT code, Pt's d orbitals hold 9.11 electrons, and dxy + dx²−y² − (dxz + dyz)/2 − dz² is +0.03, with z along the axis of Vzz. These counts move charge from anions to cations, so they compare only between sites with like neighbours, and to about 0.03 electron. A positive imbalance makes Vzz more positive, but uneven p orbitals, which aren't counted, often outweigh it.", "The gradient at Pt is what is left of large parts that cancel.", "At Cu1, Cu2 and Al, a coarser mesh of k-points may change the gradient by up to a quarter, or by 0.04 × 10²¹ V/m² where it is small."]}, "run_times": {"this_property": ["r²SCAN single point with electric field gradients (6 atoms, 4,992 k-points): 99 s on 4 vCPUs (Intel Xeon).", "r²SCAN single point with electric field gradients on a coarser k-mesh as a check (6 atoms, 2,304 k-points): 35 s on 4 vCPUs (Intel Xeon).", "r²SCAN single point (6 atoms, 1,200 k-points): 34 s on 4 vCPUs (AMD EPYC).", "Together these used 11 vCPU-minutes."]}}